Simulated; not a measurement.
{"formula": "ScCu5Ga7", "space_group": "Imm2", "property": "Bader charges", "method": {"name": "r²SCAN, with Bader's analysis of the density", "program": "our DFT code", "known_error": "In our tests on over 100 crystals, our DFT code's and VASP's mean charges of an element differed by 0.01 e in the median, and by about 0.3 e at most, in perchlorates, where our DFT code's match a calculation with all the electrons."}, "notes": ["Sites are numbered by element in the order of the structure's list, and are given only where an element's atoms differ by 0.05 e or more.", "A Bader charge is not an oxidation state: in a salt it's usually smaller, and in an alloy it also counts how the atoms share the space.", "Our own script averages the atoms' charges, and gives any maximum of the density on a bond between two like atoms of a non-metal or metalloid to those atoms.", "Electrons between the atoms, as in an electride, count as an atom's unless the density has a maximum there."], "values": {"mean_charges_e": {"Sc": 1.51, "Cu": -0.25, "Ga": -0.04}, "charges_of_unlike_sites_e": {"Ga1": -0.09, "Ga2": -0.02, "Ga3": -0.07, "Ga4": -0.08, "Ga5": 0.03}, "mean_basin_volumes_Å3": {"Sc": 12.0, "Cu": 13.1, "Ga": 15.6}}, "structure": {"cell": {"a": 5.132, "b": 8.666, "c": 8.39}, "sites": [["Sc", "2a", 0, 0, 0], ["Cu", "2b", 0, 0.5, 0.2593], ["Cu", "8e", 0.2477, 0.2523, 0.7466], ["Ga", "2a", 0, 0, 0.3494], ["Ga", "2a", 0, 0, 0.6552], ["Ga", "2b", 0, 0.5, 0.7322], ["Ga", "4d", 0, 0.3133, 0.4893], ["Ga", "4d", 0, 0.3385, 0.0054]], "relaxed_in": "r²SCAN", "starting_structure": "a calculated one from the Alexandria database"}, "ground_state": {"method": "r²SCAN", "program": "our DFT code", "energy_above_hull_meV_per_atom": 31, "magnetic_order": "none"}, "run_times": {"this_property": ["Our DFT code, r²SCAN single point with Bader charges (13 atoms, 500 k-points): 32 s on 16 vCPUs (AMD EPYC)."]}}